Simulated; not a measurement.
{"property": "capture of carriers at a defect's level", "host": "wurtzite GaN", "formula": "GaN", "space_group": "P6_3mc", "defect": "Re on a site of Ga", "symbol": "Re_Ga", "level": "(+3/+2)", "series": ["Capture at the levels of Re_Ga in wurtzite GaN", "Capture at the (+3/+2) level of Re_Ga in wurtzite GaN, alone and with a neighbouring defect", "Capture at the (+3/+2) level of defects on a site of Ga in wurtzite GaN", "Capture at the (+3/+2) level of Re on a cation's site, in several hosts"], "method": "Every value is calculated by DFT, and not measured, in our plane-wave PAW DFT code. Each is under its method's name: the screened hybrid HSE06; DD-r²SCAN, which is r²SCAN with a share of 1/ε∞ = 0.184 of unscreened exact exchange; the middle-range hybrid HISS; or plain r²SCAN, whose gap is too narrow. The cell has 156 sites, on r²SCAN's lattice, with one mean-value k-point and smooth cutoffs centred on 480 eV (HSE06 and HISS) and 510 eV (DD-r²SCAN and r²SCAN). Each charge's start came from a search of many sites, shapes and spins in r²SCAN and HSE06. HSE06 relaxed those starts. To find two states that a downhill path joins, one charge's structure is then given the other charge and relaxed. Each method relaxed both states at those spins, and followed each along the line through the minima, with closed shells kept unpolarised. Lower electronic states were searched for at both minima's structures, and not at the other points. The points take a looser SCF tolerance than the default, which moved a test's energy by under 0.2 meV. Where the carrier leaves its orbital on the defect, the difference of the two curves is extended as a straight line. Levels have Kumagai and Oba's correction (Phys. Rev. B 89, 195205), and count from that method's own band edges. The ions beyond the cell are added, as a second vibration that a point charge displaces, to the relaxation energies, Huang–Rhys factors, light, barriers and cross-sections. Cross-sections follow Alkauskas, Yan and Van de Walle (Phys. Rev. B 90, 075202), on each method's anharmonic curves. All take HSE06's electron–phonon coupling with the bands within 26 meV of the edge, uncorrected for the cell's charge, and a point charge's Sommerfeld factor at HSE06's harmonic mean mass. That analysis is by our own code. There is no spin–orbit coupling, dispersion term, vibrational entropy or narrowing of the gap by vibrations.", "lab_check": {"result": "This kind missed most of the marks that were set before it was compared with measurements. Only its levels passed. The figures are HSE06's, mostly for Si, Ge and GaN, and no gate oxide or silicon nitride was checked.", "levels": "Passed in HSE06 and DD-r²SCAN, and missed in the other two. 55 of 57 were found, and missed by 0.13 eV on average (10% of the gap), and by up to 0.67. DD-r²SCAN's missed by 0.13, HISS's by 0.18 and r²SCAN's by 0.28. Differences within a host missed by 0.14 eV, which is 90% of their mean size, though those over 0.2 eV had the right sign in 93% of pairs. The only three in oxides (Ga₂O₃ and ZnO) were all about 0.4 eV too shallow (34 to 71% of their depth). HSE06's gaps of GaN and AlN are 8% too narrow, and the other hybrids' 5 to 16% too wide. Oxides' gaps may be further off.", "relaxation_energies": "Missed. 20 were too large by 0.17 eV on average (53% of the measured mean), as an offset and not a factor, and the other hybrids' were larger still. In GaN about 0.07 eV of that comes from how the measured ones are defined. Changes within a host were good to 28%, and those over 0.1 eV had the right sign in 96% of pairs. Ten phonon energies were 37% too low, largely as they leave out the ions beyond the cell.", "light": "Missed. All 16 energies were too low, by 0.45 eV on average (17%; DD-r²SCAN's missed by 12% and HISS's by 11%) and by up to 1.3 in ZnO, though changes over 0.2 eV within a host all had the right sign. Ten widths in GaN were within 11% on average, but their order was unreliable.", "cross_sections": "Missed badly. 30 of 44 got a value. The 16 that release under three times their relaxation energy were off by a median factor of 10, and by up to 10⁵. The other 14 were off by a median factor of about 6,000, and by up to 10¹⁰ or more, nearly all too low, as were all 7 at attractive centres.", "barriers": "Missed. The cross-sections' own had a value for only 11, which missed by 0.02 eV on average, or as much as their size. Of the 16 classical barriers on the curves, 8 were under 0.1 eV, and the rest were 0.12 to 2.3 eV. So a high barrier or a small cross-section here doesn't show that the real capture is slow."}, "known_error": "A random sample, of 69 levels of 25 defects, was repeated in HSE06 in a cell about twice as large, at one k-point. In gaps over 2 eV the levels moved by 0.3% of the gap on average, the relaxation energies by 1.5% of their mean and the barriers by 5% of theirs. In narrower gaps those were 1.3%, 7% and 27%, the last mostly in a few cases. Cross-sections typically moved under twofold, but at worst by over 10⁵ (in Ge). By the later, fuller set of those repeats, about one in nine distances between the minima, and one in seven Huang–Rhys factors, moved by 10% or more. Searching 26 crossings in all coordinates changed their barriers by about 20% of their mean, and lowered 5 by over 0.1 eV. In a small cell, VASP's HSE06 repeated 172 sums of the two relaxation energies to 0.3% of their mean in the wider gaps, and to 0.5% in the narrower. In one more it ended in another electronic state, and was 55% higher. A barrier that rests on an extended curve is rough. Searching 47 defects again, with three times the random moves, found a state that was over 0.1 eV lower at 5 of their 154 stable charges (3%), all in oxides.", "definitions": "Q is the mass-weighted distance along the straight line from the higher charge's minimum (x = 0) to the lower's (x = 1). A charge's relaxation energy is its energy at the other's structure above its own minimum. Its phonon energy is from the cell's curvature along Q about that minimum, and its Huang–Rhys factor counts the phonons in its relaxation. A barrier on the curves is the least classical energy at which the two states meet, with the carrier at its band's edge. Tunnelling or a crossing off the line can make a real activation energy far lower, and a repulsive centre's field adds to it. Marcus's is (released − λ)²/4λ, for the mean relaxation energy λ, where the two are within twofold. A capture is inverted if it releases more than the final charge's relaxation energy. Light's energies are vertical ones, between the level and that band's edge. They're given where they lie in the gap and both charges keep the carrier on the defect, and don't show that it glows. A width is at half height, for a Gaussian. It takes one vibration along the line for all those in the cell, and so is narrower than they would give wherever soft and stiff ones both take part. A cross-section is for direct capture by many phonons alone, into one final structure, and is the coefficient over √(3kT/m), with the density-of-states mass. It leaves out capture through excited or hydrogen-like states, other vibrations, Auger capture and light, so a real one can be far larger. The carrier is taken to be in its band, though many oxides trap holes by themselves. A host's atom between the sites, with an empty site beside it, has sometimes just swung aside by about 1 Å, with its bonds whole. A small v is a vacancy.", "band_gap_eV": {"HSE06": 3.21, "DD-r²SCAN": 3.69, "HISS": 4.06, "r²SCAN": 2.36}, "level_above_valence_band_eV": {"HSE06": 0.47, "DD-r²SCAN": 0.58, "HISS": 0.62, "r²SCAN": 0.05}, "distance_between_the_minima_u½Å": {"HSE06": 1.27, "DD-r²SCAN": 1.27, "HISS": 1.36, "r²SCAN": 1.18}, "longest_move_of_an_atom_Å": {"HSE06": 0.07, "DD-r²SCAN": 0.07, "HISS": 0.08, "r²SCAN": 0.07}, "part_of_each_relaxation_energy_from_ions_beyond_the_cell_eV": 0.14, "states": [{"charge": 3, "net_spin_μB": 1, "structure_in_HSE06": "One Re lies on a 4-fold site of Ga, with 4 N at 1.85 to 1.87 Å.", "relaxation_energy_eV": {"HSE06": 0.61, "DD-r²SCAN": 0.62, "HISS": 0.7, "r²SCAN": 0.52}, "phonon_energy_meV": {"HSE06": 49, "DD-r²SCAN": 50, "HISS": 50, "r²SCAN": 49}, "Huang_Rhys_factor": {"HSE06": 11.0, "DD-r²SCAN": 11.0, "HISS": 13.0, "r²SCAN": 9.4}}, {"charge": 2, "net_spin_μB": 2, "structure_in_HSE06": "One Re lies on a 4-fold site of Ga, with 4 N at 1.91 to 1.94 Å.", "relaxation_energy_eV": {"HSE06": 0.62, "DD-r²SCAN": 0.64, "HISS": 0.71, "r²SCAN": 0.55}, "phonon_energy_meV": {"HSE06": 50, "DD-r²SCAN": 51, "HISS": 51, "r²SCAN": 50}, "Huang_Rhys_factor": {"HSE06": 11.0, "DD-r²SCAN": 11.0, "HISS": 13.0, "r²SCAN": 9.8}}], "electron_capture": {"reaction": "Re_Ga(+3) + e⁻ → Re_Ga(+2)", "centre": "attractive", "energy_released_eV": {"HSE06": 2.74, "DD-r²SCAN": 3.11, "HISS": 3.44, "r²SCAN": 2.31}, "barrier_on_the_curves_eV": {"DD-r²SCAN": "over 2.5", "HISS": "over 2.5"}, "Marcus's_barrier_eV": {"HSE06": 1.85, "DD-r²SCAN": 2.44, "HISS": "over 2.5", "r²SCAN": 1.46}, "emitted_light_eV": {"HSE06": 2.12, "DD-r²SCAN": 2.47, "HISS": 2.73, "r²SCAN": 1.76}, "its_width_at_0_K_eV": {"HSE06": 0.45, "DD-r²SCAN": 0.46, "HISS": 0.48, "r²SCAN": 0.43}, "doubts_on_the_cross_section": "In HSE06 the capture releases over three times its relaxation energy, where one vibration gives far too little, and other routes usually take over. The coupling is that of one of several orbitals of nearly the same energy, so the carrier's own may differ. An attractive centre often captures much faster through its hydrogen-like states.", "direct_multiphonon_cross_section_at_300_K_cm²": {"HSE06": "under 1e-24", "DD-r²SCAN": "under 1e-24", "HISS": "under 1e-24", "r²SCAN": 3.3e-24}, "in_HSE06": {"coupling_eV_per_u½Å": 0.014, "coupling_taken_at": "Re_Ga(+2)", "Sommerfeld_factor_at_300_K": 22.0}}, "hole_capture": {"reaction": "Re_Ga(+2) + h⁺ → Re_Ga(+3)", "centre": "repulsive", "energy_released_eV": {"HSE06": 0.47, "DD-r²SCAN": 0.58, "HISS": 0.62, "r²SCAN": 0.05}, "barrier_on_the_curves_eV": {"HSE06": 0.01, "DD-r²SCAN": 0.0, "HISS": 0.0}, "Marcus's_barrier_eV": {"HSE06": 0.01, "DD-r²SCAN": 0.0, "HISS": 0.0, "r²SCAN": 0.11}, "absorbed_light_that_frees_the_carrier_eV": {"HSE06": 1.09, "DD-r²SCAN": 1.22, "HISS": 1.33, "r²SCAN": 0.61}, "doubts_on_the_cross_section": "The coupling along the line is very weak, as it is where symmetry forbids it, so other vibrations, or a band just past the edge, may carry the capture. A point charge overstates the repulsion of so heavy or weakly screened a carrier.", "direct_multiphonon_cross_section_at_300_K_cm²": {"HSE06": 1.7e-22, "DD-r²SCAN": 2.2e-22, "HISS": 2.2e-22, "r²SCAN": 2.6e-24}, "its_range_among_the_hybrids_in_decades": 0.1, "in_HSE06": {"coupling_eV_per_u½Å": 0.0008, "coupling_taken_at": "Re_Ga(+3)", "Sommerfeld_factor_at_300_K": 7.2e-05, "coefficient_at_300_K_cm³_per_s": 1.7e-15, "cross_section_cm²": {"150 K": 1e-23, "450 K": 5.7e-22}, "its_activation_energy_near_300_K_eV": 0.09}}, "agreement_between_methods": {"the_level_lies": {"in the gap's lower half": "HSE06, DD-r²SCAN, HISS and r²SCAN"}, "the_lower_barrier_on_the_curves_is": {"the hole's": "HSE06, DD-r²SCAN, HISS and r²SCAN"}, "the_electron's_capture_is": {"inverted": "HSE06, DD-r²SCAN, HISS and r²SCAN"}, "the_hole's_capture_is": {"not inverted": "HSE06, DD-r²SCAN, HISS and r²SCAN"}, "range_of_λ_among_the_hybrids_as_percent_of_its_mean": 14}, "atoms_in_HSE06": {"orbital_that_takes_the_carrier": "By Löwdin's projections at x = 0.5 and one k-point, which can make like atoms differ, it has 52% on Re1 (mostly d), 7% on N4 (mostly p), 6% on N1 (mostly p), 6% on N2 (mostly p) and 5% on N3 (mostly p), and 2% on the half of the atoms that is furthest from the defect.", "bonds_and_near_distances_that_change_most_Å_from_+3_to_+2": ["Ga1–N1 2.144 → 2.038", "N2–Ga2 2.111 → 2.025", "Ga3–N3 2.109 → 2.025", "N4–Ga4 2.097 → 2.026", "N4–Re1 1.869 → 1.938", "N1–Re1 1.854 → 1.910"], "columns": "atom | place at x = 0, in Å from the defect's middle | move to x = 1, in Å | moments at x = 0 and 1, in μB | Bader charges likewise", "nearest_atoms": ["Re1 | 0.00 0.00 0.00 | 0.00 -0.01 -0.02 | 0.63 1.34 | 2.23 2.02", "Ga1 | 0.01 1.85 -2.68 | 0.00 0.00 0.05 | 0.00 0.02 | 1.69 1.69", "Ga2 | -3.27 0.04 0.07 | 0.02 -0.01 -0.01 | 0.00 0.02 | 1.69 1.69", "Ga3 | 3.28 0.04 0.07 | -0.02 -0.01 -0.01 | 0.00 0.02 | 1.69 1.69", "Ga4 | 0.00 1.93 2.67 | 0.00 -0.05 -0.02 | 0.01 0.02 | 1.69 1.69"]}, "curves_in_HSE06": {"columns": "x | Q in u½Å | the cell's energy in eV above its own minimum, of Re_Ga(+3) | of Re_Ga(+2). Brackets mark a point that the curve leaves out, as one charge's electrons are changing their state there or before it, and a dash one that wasn't obtained.", "points": ["-2.28 | -2.90 | 2.608 | 5.086", "-1.69 | -2.15 | 1.406 | 3.428", "-1.11 | -1.42 | 0.605 | 2.128", "-0.54 | -0.69 | 0.143 | 1.140", "0.00 | 0.00 | 0.000 | 0.479", "0.25 | 0.32 | 0.029 | 0.270", "0.50 | 0.64 | 0.117 | 0.120", "0.75 | 0.96 | 0.262 | 0.030", "1.00 | 1.27 | 0.463 | 0.000", "1.54 | 1.96 | (1.019) | 0.141", "2.11 | 2.69 | – | 0.603", "2.69 | 3.42 | – | 1.405", "3.28 | 4.18 | – | 2.608"]}, "host_crystal": {"primitive_cell_Å": ["3.1839 0.0000 0.0000", "-1.5920 2.7574 0.0000", "0.0000 0.0000 5.1846"], "supercell_matrix": [[3, -1, 1], [-2, -3, 2], [1, -2, -2]], "nearest_image_Å": 12.6, "means_over_directions_in_r²SCAN": {"optical_permittivity": 5.43, "static_permittivity": 9.95, "mean_longitudinal_optical_phonon_meV": 91}, "masses_of_one_band_and_valley_in_HSE06": {"electron": {"density_of_states": 0.2, "harmonic_mean": 0.2}, "hole": {"density_of_states": 1.4, "harmonic_mean": 0.51}}}, "run_times": ["HSE06 relaxation and search for lower electronic states in our DFT code, 2 runs (156 atoms): 25 to 44 s each on one H100.", "HSE06 relaxation and search for lower electronic states in our DFT code (156 atoms): 405 s on 32 vCPUs (AMD EPYC 9755).", "HSE06 in our DFT code: both charges' relaxations, the points of both curves, and the searches for lower electronic states (156 atoms): 251 s on one H100.", "HSE06 relaxation of the perfect supercell, and band edges in the primitive cell, in our DFT code (156 atoms): 19 s on one H200.", "HSE06 electron–phonon couplings with the band edges in our DFT code (156 atoms): 172 s on one H100.", "DD-r²SCAN in our DFT code: both charges' relaxations, the points of both curves, and the searches for lower electronic states (156 atoms): 278 s on one H100.", "DD-r²SCAN relaxation of the perfect supercell, and band edges in the primitive cell, in our DFT code (156 atoms): 17 s on one H200.", "HISS in our DFT code: both charges' relaxations, the points of both curves, and the searches for lower electronic states (156 atoms): 324 s on one H100.", "HISS relaxation of the perfect supercell, and band edges in the primitive cell, in our DFT code (156 atoms): 28 s on one H200.", "r²SCAN in our DFT code: both charges' relaxations, the points of both curves, and the searches for lower electronic states (156 atoms): 1,019 s on 32 vCPUs (AMD EPYC).", "r²SCAN relaxation of the perfect supercell, and band edges in the primitive cell, in our DFT code (156 atoms): 12 s on one H200."]}